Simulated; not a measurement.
{"formula": "SrCa2ZnF8", "space_group": "P2/m", "property": "band gap", "method": {"name": "HSE06, without phonons or spin–orbit coupling, but for the values that name the coupling", "program": "our DFT code"}, "notes": ["HSE06's band edges were sought on its k-mesh, at points where the ground state's bands lie at or near their edges, and where its own levels pointed to a narrower gap. So a place that symmetry doesn't fix is usually taken from those bands, and is only rough.", "Coordinates of k are in the reciprocal axes of the conventional cell."], "values": {"band_gap_eV": 7.75, "gap_type": "indirect", "valence_top_at": "near k = (0.36, 0.5, −0.48)", "conduction_bottom_at": "Γ", "least_direct_gap_eV": 7.86, "least_direct_gap_at": "Γ", "band_gap_with_spin_orbit_eV": 7.75}, "structure": {"cell": {"a": 3.96, "b": 7.546, "c": 5.394, "beta": 94.49}, "sites": [["Sr", "1a", 0, 0, 0], ["Ca", "2l", 0.5, 0.2639, 0.5], ["Zn", "1b", 0, 0.5, 0], ["F", "2m", 0.4885, 0, 0.7345], ["F", "2n", 0.4381, 0.5, 0.2313], ["F", "4o", 0.0345, 0.2755, 0.753]], "relaxed_in": "r²SCAN", "starting_structure": "a calculated one from the Alexandria database"}, "ground_state": {"method": "r²SCAN", "program": "our DFT code", "energy_above_hull_meV_per_atom": 68, "band_gap_eV": 6.15, "magnetic_order": "none"}, "repeats": [{"of": "relaxation and ground state", "report": ["VASP relaxed SrCa₂ZnF₈ again in r²SCAN, from our DFT code's structure but with its own starting spins, with VASP's own PAW files and energies of the elements. Our DFT code's values are in brackets.", "It has space group P2/m, with a = 3.959 Å (3.960 Å), b = 7.542 Å (7.546 Å), c = 5.394 Å (5.394 Å), β = 94.35° (94.49°), and no atom shifted by more than 0.006 Å within the cell.", "Formation energy: −3.773 eV per atom (−3.762).", "Volume: 13.38 Å³ per atom (13.39).", "Gap in HSE06: 7.72 eV (7.75).", "Gap in r²SCAN: 6.14 eV (6.15).", "For the gap, VASP ran HSE06 on a coarse k-mesh. Its gap is corrected by the change in our DFT code's from that mesh to the ground state's, which is under 0.01 eV."], "run_times": {"this_calculation": ["The learned potential PET-OMat, finite-difference Hessian to precondition DFT's relaxation (12 atoms): 10 s on 4 vCPUs (AMD EPYC).", "Our DFT code, HSE06 single point with band energies (12 atoms, 18 k-points, bands at 2 k-points): 9 s on 16 vCPUs (AMD EPYC)."]}}, {"of": "a study of the band edges with spin–orbit coupling", "report": ["VASP calculated the crystal again in r²SCAN with spin–orbit coupling, self-consistently and with no atom moved. VASP's levels were taken at the k-points of our DFT code's edges. The bands without the coupling are our DFT code's.", "Band gap with the coupling: 6.14 eV, indirect, from a point near k = (0.33, 0.5, −0.46) to Γ. At the conduction edge's k-point the direct gap is only 79 meV wider. Here k is in the reciprocal axes of the conventional cell.", "Without the coupling, neither edge is a threefold level that lies clear of the other bands, so no split-off energy is given.", "The crystal has an inversion, which with time reversal keeps every level twofold, so no band's spins are split."]}], "notes_on_the_results": {"notes": ["Spin–orbit coupling doesn't change the gap in r²SCAN on this structure, and so is taken not to change HSE06's."], "on_the_method": {"known_error": "In our tests on 19 halides to which it gave over 6 eV, HSE06 was 2 eV narrower than the measured gap on average."}}, "run_times": {"this_property": ["Our DFT code, HSE06 single point with band energies (12 atoms, 45 k-points, bands at 8 k-points): 13 s on 16 vCPUs (AMD EPYC).", "Our DFT code, r²SCAN+SOC single point with band energies (12 atoms, 60 k-points, with a search for the band edges over many further k-points): 8 s on 16 vCPUs (AMD EPYC).", "Together these used 5.6 vCPU-minutes.", "Of these, the runs added for a study of the band edges with spin–orbit coupling (methods run: r²SCAN+SOC) used 2.1 vCPU-minutes.", "A calculation may also rest on runs that weren't added for it."]}}